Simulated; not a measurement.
{"formula": "MgZnTi2O6", "space_group": "R3", "property": "lattice thermal conductivity", "of": {"temperature_K": 300}, "method": {"name": "the phonons' Boltzmann equation with three-phonon, four-phonon and isotope scattering, and wave-like tunnelling between branches, on forces from r²SCAN", "program": "The DFT code, phono3py 4.13 and FourPhonon 1.3, with our own scripts for the force constants", "known_error": "In our test of r²SCAN near 300 K on 44 crystals that are bonded in three dimensions, it lay typically 13% above single crystals' measured values and 50% above polycrystals', and one in ten was off by a factor of 2."}, "notes": ["Mg and Zn are ordered here on sites with like surroundings, over which a real sample may mix them at random. The conductivity is the ordered model's. Scattering by disorder is left out, so the disordered alloy's may be several times lower, above all where it mixes unlike masses.", "The conductivity is a mean over directions, for the perfect lattice as it is at 0 K, whether or not that survives to this temperature.", "The force constants were fitted to the forces in 142 randomly displaced supercells, with Born charges found by perturbation theory with r²SCAN.", "The strongest bonds set the cubic forces' share, which says little of a loosely held atom.", "The carriers' medians are weighted by the heat that each mode carries, and that of the free path needn't be the product of the other two. These medians follow whichever modes still carry the heat, so more scattering can raise them.", "Branches are counted from the lowest at each wavevector.", "The phonons' mesh has 1,089 wavevectors, and a listed mode's share of the heat is that of all its equivalent wavevectors together. The modes nearest Γ also stand for the longer waves that the mesh misses, so their shares, and those of the lowest frequencies, depend on the mesh.", "Tunnelling between branches is in the conductivity, and is left out of the shares of the heat and of the medians.", "An element's sites are numbered in the order in which the structure lists them.", "Wavevectors q are in the reciprocal axes of the conventional cell.", "The remaining notes are on the crystal's structure and ground state.", "In a wide-gap oxide of Ti, V, Nb, Ta, Mo or W, the gap in r²SCAN is typically 0 to 15% below the measured edge of absorption, by our tests."], "values": {"conductivity_W_per_m_K": 6.4, "conductivity_by_axis_W_per_m_K": {"a": 6.7, "b": 6.7, "c": 6.0}, "isotopically_pure_conductivity_W_per_m_K": 6.5, "conductivity_in_100_nm_grains_W_per_m_K": 4.1, "conductivity_by_axis_within_one_100_nm_grain_W_per_m_K": {"a": 4.3, "b": 4.3, "c": 3.7}, "frequency_below_which_heat_is_carried_in_100_nm_grains_cm-1": {"50%": 89, "90%": 313}, "percent_of_heat_by_the_lowest_three_branches_in_100_nm_grains": 76, "lattice_thermal_diffusivity_mm2_per_s": 2.1, "isochoric_heat_capacity_MJ_per_m3_K": 3.02, "heat_carriers": {"median_free_path_nm": 51, "median_speed_km_per_s": 4.3, "median_lifetime_ps": 9.3, "percent_of_heat_capacity_that_carries_half_the_heat": 0.33}, "frequency_below_which_heat_is_carried_cm-1": {"50%": 69, "90%": 208}, "percent_of_heat_by_frequency_cm-1": {"0 to 50": 22, "50 to 100": 48, "100 to 150": 15, "150 to 200": 4, "200 to 250": 2, "250 to 300": 2, "300 to 350": 2, "over 350": 5}, "percent_of_heat_by_branch": {"1": 18, "2": 37, "3": 31, "4": 1, "5": 2, "6": 2, "7 to 30": 9}, "modes_that_carry_the_most_heat": [{"branch": 3, "at": "q = (1/11, 0, 0)", "equivalent_wavevectors": 6, "frequency_cm-1": 60, "speed_km_per_s": 8.5, "lifetime_ps": 26, "percent_of_heat": 11.4}, {"branch": 2, "at": "q = (0, 1/11, 1/3)", "equivalent_wavevectors": 6, "frequency_cm-1": 49, "speed_km_per_s": 4.6, "lifetime_ps": 46, "percent_of_heat": 6.0}, {"branch": 3, "at": "q = (0, 0, 1/3)", "equivalent_wavevectors": 2, "frequency_cm-1": 61, "speed_km_per_s": 7.4, "lifetime_ps": 34, "percent_of_heat": 5.2}, {"branch": 2, "at": "q = (1/11, 0, 1/3)", "equivalent_wavevectors": 6, "frequency_cm-1": 48, "speed_km_per_s": 4.5, "lifetime_ps": 40, "percent_of_heat": 5.0}, {"branch": 2, "at": "q = (1/11, 0, 0)", "equivalent_wavevectors": 6, "frequency_cm-1": 31, "speed_km_per_s": 4.5, "lifetime_ps": 38, "percent_of_heat": 4.7}, {"branch": 3, "at": "q = (1/11, 0, 1/3)", "equivalent_wavevectors": 6, "frequency_cm-1": 81, "speed_km_per_s": 7.4, "lifetime_ps": 9.2, "percent_of_heat": 3.1}, {"branch": 3, "at": "q = (1/11, 1/11, 0)", "equivalent_wavevectors": 6, "frequency_cm-1": 101, "speed_km_per_s": 7.8, "lifetime_ps": 8.1, "percent_of_heat": 2.4}, {"branch": 1, "at": "q = (1/11, 0, 0)", "equivalent_wavevectors": 6, "frequency_cm-1": 26, "speed_km_per_s": 3.8, "lifetime_ps": 24, "percent_of_heat": 2.2}], "heat_capacity_weighted_anharmonic_linewidth_percent_of_frequency": 2.6, "cubic_forces_at_classical_thermal_displacements_percent_of_harmonic": 15, "four_phonon_percent_of_heat_carrying_phonons_scattering": 9, "tunnelling_percent_of_conductivity": 9}, "structure": {"cell": {"a": 5.06, "c": 13.89}, "sites": [["Mg", "3a", 0, 0, 0], ["Zn", "3a", 0, 0, 0.2847], ["Ti", "3a", 0, 0, 0.4995], ["Ti", "3a", 0, 0, 0.7895], ["O", "9b", 0.0167, 0.6482, 0.0669], ["O", "9b", 0.0399, 0.3506, 0.5592]], "relaxed_in": "r²SCAN", "starting_structure": "a calculated one from the Materials Project"}, "ground_state": {"method": "r²SCAN", "program": "dft", "energy_above_hull_meV_per_atom": 4, "magnetic_order": "none"}, "notes_on_the_results": {"notes": ["The conductivity would be 9% higher without four-phonon scattering, and unchanged in the relaxation-time approximation.", "Our own correction for the longest sound waves, which phono3py's mesh samples poorly, gives 16% of the conductivity.", "The grains' walls are taken to scatter every phonon. The conductivity in grains includes 0.55 W/(m K) of tunnelling, which was calculated again with the walls' scattering added to the modes' widths. The values by axis within one grain include tunnelling.", "Tunnelling isn't calculated again for the mean values without four-phonon scattering and with one isotope of each element, but is held at 0.55 W/(m K).", "By the fitted force constants, the lowest optical mode at Γ is 151 cm⁻¹, moving the atoms mostly along c, with 68% of its kinetic energy on Zn and 16% on O; and the lowest mode of the waves that double the cell, at q = (0, 1/2, 1), is 108 cm⁻¹, with 48% of its kinetic energy on Zn, 38% on Ti (23% on Ti1 and 15% on Ti2) and 12% on O. A mode can be low because its atoms are heavy, so these shares needn't show which atom is held most loosely.", "A separate calculation of its harmonic spectrum, by frozen waves, found no imaginary mode at its own wavevectors."]}, "run_times": {"this_property": ["Drawing of randomly displaced supercells: 1 s on 4 vCPUs (Intel Xeon).", "r²SCAN single point, 124 runs: from 9 s (30 atoms, 9 k-points) to 22 s (40 atoms, 12 k-points) on 4 vCPUs, summing to 33 min.", "r²SCAN single point, 22 runs (50 atoms, 12 k-points): 6 to 14 s each on 16 vCPUs (AMD EPYC), summing to 3.4 min.", "r²SCAN DFPT permittivity and Born charges with their ground state (10 atoms, 98 k-points, further k-points of its own for the field's response): 7 s on 16 vCPUs (AMD EPYC).", "phono3py and FourPhonon, phonon Boltzmann transport with three-phonon scattering and randomly sampled four-phonon processes, after a fit of force constants to given forces (10 atoms, 1,089 three-phonon q-points): 6.1 min on 16 vCPUs (AMD EPYC).", "Together these used 4.8 vCPU-hours."]}}